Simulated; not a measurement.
{"series": "The size of Si on a site of Ni in metals", "what_changes": "the host", "about": "These values are gathered from the members' own records, and the series may have further members that aren't given here. A pair of members is compared in the methods that have both. The methods disagree on it if two put it in opposite orders, each by more than any stated margin, and it's otherwise too close to tell if one is within that margin. Signs are counted likewise. A percentage is null where the mean size is within the margin. Agreement between methods doesn't show that they're right.", "quantities": [{"quantity": "the relaxation volume, in Å³", "methods_and_checks": ["Plane-wave PAW DFT, from supercells' stresses, with each method on its own lattice. On about 4×4×4 k-points the main method (PBEsol, or RPBE in Fe, Co and Ni) missed 63 measured volumes of solutes and vacancies in elemental metals by just over 25% of their mean size on average, with every clear sign right, which narrowly fails a mark that was set beforehand. It was worst in iron and for both vacancies that were checked, whose contractions came out about twice the measured ones. No compound was checked. The series' departures from straight lines depend on the k-mesh, and are unsure."], "members": [{"member": "B2 NiAl", "PBEsol": 5.0, "r²SCAN": 4.6, "RPBE": 4.9}, {"member": "fluorite-type NiSi2", "PBEsol": 9.0, "r²SCAN": 9.7, "RPBE": 9.3}, {"member": "orthorhombic NiSi", "PBEsol": 5.1, "r²SCAN": 5.7, "RPBE": 5.8}], "agreement": {"margin": 0.7, "all methods": {"on_each_member's_sign": {"agree": 3, "disagree": 0}, "on_each_pair's_order": {"agree": 2, "disagree": 0, "too_close_to_tell": 1}}, "r²SCAN against PBEsol": {"on_each_member's_sign": {"agree": 3, "disagree": 0}, "on_each_pair's_order": {"agree": 2, "disagree": 0, "too_close_to_tell": 1}, "mean_difference": 0.3, "mean_absolute_difference_as_percent_of_the_mean_size": 8.9, "mean_absolute_difference_in_changes_between_members_as_percent_of_their_mean_size": 27.5}, "RPBE against PBEsol": {"on_each_member's_sign": {"agree": 3, "disagree": 0}, "on_each_pair's_order": {"agree": 2, "disagree": 0, "too_close_to_tell": 1}, "mean_difference": 0.3, "mean_absolute_difference_as_percent_of_the_mean_size": 5.8, "mean_absolute_difference_in_changes_between_members_as_percent_of_their_mean_size": 20.0}}}]}